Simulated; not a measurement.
{"formula": "Co2VGa", "space_group": "Fm-3m", "property": "the formation energy and the cohesive energy", "method": {"name": "the RPA on formation and cohesion, starting from the crystal as relaxed in r²SCAN", "program": "VASP 6.6.1", "as_run": ["VASP calculated the energy by the RPA, with exact exchange, on r²SCAN's orbitals, for the structure that r²SCAN relaxed, and moved no atom."], "by_quantity": ["formation energy: RPA; from ferromagnetic hcp Co"], "in_general": "Exact exchange plus correlation in the random-phase approximation (RPA), on r²SCAN's orbitals, for the relaxed crystal, its elements and most free atoms, without vibrations. It takes metals and magnets. In our tests it missed 41 measured formation enthalpies by 0.05 eV per atom on average, and r²SCAN by 0.07. Twelve light insulators' cohesive energies were 0.1 to 0.4 eV per atom below the measurements in Goldzak et al. (2022). VASP gives the exchange and correlation energies. In a second check, our DFT code repeats them for the crystal and most elements, but no free atom. Our own scripts combine and extrapolate runs with several cutoffs, k-meshes, boxes and frozen cores.", "caveats": ["In our two tests on magnetic alloys the RPA was no surer than r²SCAN: both came within 0.02 eV per atom of CoPt's measured formation enthalpy, and bound FePt about 0.1 too strongly.", "The error is judged from the changes with the k-mesh and from tests against a second program. It leaves out the RPA's own error.", "The RPA's orbitals, r²SCAN's and not PBEsol's, were chosen here partly because they matched measured energies and volumes slightly better, in tests that may have included this crystal."]}, "notes": ["VASP calculated the energy by the RPA, with exact exchange, on r²SCAN's orbitals, for the structure that r²SCAN relaxed, and moved no atom.", "In our two tests on magnetic alloys the RPA was no surer than r²SCAN: both came within 0.02 eV per atom of CoPt's measured formation enthalpy, and bound FePt about 0.1 too strongly.", "The energy of Co₂VGa is raised by an estimated 0.03 eV per atom, in step with its pure elements' when their magnetism is taken from PBEsol's orbitals, which give truer moments.", "Each code has its own such shift, which cancels in a formation energy as far as the atoms keep their elements' moments.", "The exact exchange has a correction for the frozen outer core of Ga, from separate runs with and without those shells in the valence.", "The error is judged from the changes with the k-mesh and from tests against a second program. It leaves out the RPA's own error. The calculations went as far as 125 k-points for Co₂VGa, with reduced cutoffs on the finest mesh."], "values": {"formation_energy_by_the_RPA_in_eV_per_atom": "-0.27 (from ferromagnetic hcp Co)", "cohesive_energy_by_the_RPA_in_eV_per_atom": null}, "structure": {"cell": {"a": 5.718}, "sites": [["Co", "8c", 0.25, 0.25, 0.25], ["V", "4a", 0, 0, 0], ["Ga", "4b", 0.5, 0.5, 0.5]], "relaxed_in": "r²SCAN", "starting_structure": "a measured one from the Crystallography Open Database"}, "notes_on_the_results": {"notes": ["Formation energy by the RPA: −0.27 ± 0.05 eV per atom, from ferromagnetic hcp Co (space group P6_3/mmc), bcc V (space group Im-3m) and α-Ga (space group Cmce), whose energies were found beforehand. r²SCAN makes the moments of metallic Co too large, so the magnetic part of its energy is the RPA's on PBEsol's orbitals, which in VASP raises the metal's energy by 0.09 eV for each Co atom. Solid Co, V and Ga are as r²SCAN+rVV10 relaxed them.", "r²SCAN itself gives a formation energy of −0.318 eV per atom, from ferromagnetic fcc Co (space group Fm-3m, lower in r²SCAN than its usual form). From the RPA's forms of the elements it would give about −0.33.", "There is no cohesive energy by the RPA, since this set-up has no energy for a free atom of V. r²SCAN itself gives a cohesive energy of 4.56 eV per atom.", "Co₂VGa was run with spin, in the magnetic order that it was relaxed in, and r²SCAN's orbitals give it up to 1.1 μB on an atom."], "on_the_method": {"uncertainty_of_the_calculation": {"formation energy": "0.05 eV per atom"}}}, "run_times": {"this_calculation": ["Choice of k-meshes: 2 s on 4 vCPUs (AMD EPYC).", "VASP, r²SCAN ground state, 2 runs (4 atoms, spin-polarised): 23 s (3×3×3 k-mesh) and 6.2 min (18×18×18 k-mesh) on 16 vCPUs (AMD EPYC).", "VASP, RPA@r²SCAN total energy with its ground state (4 atoms, 3×3×3 k-mesh, 540 eV cutoff, all bands, 360 eV response cutoff, spin-polarised): 15 min on 32 vCPUs (AMD EPYC).", "VASP, EXX@r²SCAN energy with its ground state, 2 runs (4 atoms, 3×3×3 k-mesh, spin-polarised): 42 to 64 s each on 16 vCPUs.", "VASP, RPA@r²SCAN total energy at reduced cutoffs with its ground state, 2 runs (4 atoms, 400 eV cutoff, bands to 220 eV, 150 eV response cutoff, spin-polarised): 2.3 min (3×3×3 k-mesh) and 6.5 min (4×4×4 k-mesh) on 16 vCPUs (AMD EPYC).", "VASP, RPA@r²SCAN total energy at reduced cutoffs with its ground state (4 atoms, 5×5×5 k-mesh, 400 eV cutoff, bands to 220 eV, 150 eV response cutoff, spin-polarised): 8.0 min on 32 vCPUs (AMD EPYC).", "Together these used 17 vCPU-hours."]}}